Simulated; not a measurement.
{"formula": "Ra2Ni(OH)6", "space_group": "P2_1/c", "property": "relaxed structure and formation energy", "method": {"name": "r²SCAN+U (U = 2.4 eV on Ni)", "program": "dft", "known_error": "On oxides and halides with a U in our tests, it missed measured formation enthalpies by 0.03 eV per atom and volumes by 1% on average."}, "notes": ["DFT took every step of the relaxation. No distortion of lower symmetry was looked for, except any that an order of spins or orbitals brings, so the crystal may be unstable against one.", "The values with spin–orbit coupling rest on a further run, with no atom moved and the spins started along c. All the others leave it out.", "The hull is built from a list of measured and predicted phases of these elements, in the same method. Most of those were relaxed by a learned potential and then loosely by DFT, which in a few left the potential's cell as it was.", "The energies of the metals with a U, and of O₂, F₂ and Cl₂, each have a shift that is fitted to measured formation enthalpies.", "The formation energy leaves out zero-point energy, which matters with so much hydrogen.", "A label such as O1 counts that element's sites, in the structure's order.", "The formation energy is relative to bcc Ra, Ni's fitted energy, O₂'s fitted energy and H₂ molecules.", "Our list of phases has no other structure of this formula, so none was compared.", "Nearly all the compounds of Ra from which the hull is built are copies of like elements' compounds, so a missing competing phase is likelier than usual.", "Radium has no stable isotope, so this crystal is radioactive.", "In our tests on oxides of divalent Mn or Ni, the gap in r²SCAN with a U was mostly too narrow, by up to 1.8 eV.", "r²SCAN+U can choose the wrong magnetic order, or give one to a crystal that really has none."], "values": {"formation_energy_eV_per_atom": -1.683, "energy_above_hull_meV_per_atom": 0, "band_gap_eV": 4.14, "gap_is_direct": true, "least_direct_gap_eV": 4.14, "density_g_per_cm3": 6.24, "volume_Å3_per_atom": 10.87, "magnetic_order": "antiferromagnetic", "kind_of_order_is_decided_in_this_method": true, "net_moment_μB_per_formula_unit": 0.0, "formation_energy_with_spin_orbit_eV_per_atom": -1.682, "band_gap_with_spin_orbit_eV": 4.13, "dimensions_of_bonding": 3, "is_polar": false, "nearest_neighbours_Å": {"O–H": 0.97, "Ni–O": 2.09, "Ra–O": 2.79}, "neighbours": {"Ra": "10 O at 2.79 to 3.30 Å [1 more O at 3.56 Å]", "Ni": "6 O (2 at 2.09, 2 at 2.13 and 2 at 2.15 Å) [NiO₆ octahedron, angles 86 to 94°]", "O1 and O3": "1 H at 0.97 Å, 1 Ni at 2.13 to 2.15 Å and 3 Ra at 2.79 to 3.18 Å", "O2": "1 H at 0.97 Å, 1 Ni at 2.09 Å and 4 Ra (2 at 2.79 to 2.88 and 2 at 3.26 to 3.30 Å)", "H1 and H2": "1 O at 0.97 Å, facing 1 O at 2.03 to 2.13 Å (O–H···O 165 to 174°)", "H3": "1 O at 0.97 Å, facing 1 O at 2.41 Å (O–H···O 147°)"}, "shortest_distances_of_other_pairs_Å": {"Ra–Ni": 3.64, "Ra–Ra": 3.93}, "lowest_mixture_of_other_formulas": [{"formula": "Ra(OH)2·H2O", "space_group": "Pmc2_1", "share_of_atoms": 0.533, "formation_energy_eV_per_atom": -1.632, "structure_is_by_analogy": true}, {"formula": "Ra(OH)2", "space_group": "P2_1/c", "share_of_atoms": 0.333, "formation_energy_eV_per_atom": -1.928, "structure_is_by_analogy": true}, {"formula": "NiO", "space_group": "Fm-3m", "share_of_atoms": 0.133, "formation_energy_eV_per_atom": -1.234, "structure_is_from": "the Materials Project"}], "energy_above_that_mixture_meV_per_atom": -6}, "structure": {"cell": {"a": 6.498, "b": 6.098, "c": 10.183, "beta": 126.04}, "sites": [["Ra", "4e", 0.2697, 0.0211, 0.7623], ["Ni", "2a", 0, 0, 0], ["O", "4e", 0.1778, -0.0075, 0.2565], ["O", "4e", 0.2522, 0.7525, 0.0365], ["O", "4e", 0.2847, 0.2238, 0.0404], ["H", "4e", 0.243, 0.167, 0.4594], ["H", "4e", 0.2379, 0.6793, 0.9471], ["H", "4e", 0.36, 0.5257, 0.8192]], "relaxed_in": "r²SCAN+U (U = 2.4 eV on Ni)", "before_relaxation": {"source": "a guess, made by putting other elements into another crystal's structure, with its cell estimated from like compounds, by learned potentials and a fit to DFT's volumes", "space_group": "P2_1/c", "cell": {"a": 6.189, "b": 6.413, "c": 10.461, "beta": 124.81}, "sites": [["Ra", "4e", 0.2695, 0.067, 0.75], ["Ni", "2a", 0, 0, 0], ["O", "4e", 0.1603, 0.0044, 0.241], ["O", "4e", 0.2193, 0.7263, 0.039], ["O", "4e", 0.3376, 0.2055, 0.0419], ["H", "4e", 0.2574, 0.1746, 0.468], ["H", "4e", 0.2961, 0.7164, 0.9793], ["H", "4e", 0.3194, 0.5861, 0.803]]}}, "notes_on_the_results": {"notes": ["Through its 10 O, Ra shares faces with 3 Ra and 2 Ni, edges with 3 Ra and 2 Ni, and corners with 8 Ra. Through its 6 O, Ni shares faces with 4 Ra, and edges with 4 Ra.", "Occupations of the d shells' natural orbitals, out of 1 for each spin, with U = 2.4 eV on Ni: Ni, majority 1.00 × 5 and minority 1.00 × 3, 0.13, 0.12.", "The band gap is direct, at Γ."]}, "run_times": {"relaxation_and_ground_state": ["r²SCAN+U single point, 15 runs (spin-polarised): from 11 s (30 atoms, 36 k-points, light settings) to 1.7 min (30 atoms, 120 k-points) on 16 vCPUs, summing to 9.8 min.", "r²SCAN+U single point (30 atoms, 36 k-points, light settings): 39 s on 4 vCPUs (Intel Xeon).", "r²SCAN+U relaxation (30 atoms, 36 k-points, spin-polarised, 34 steps): 6.4 min on 16 vCPUs (AMD EPYC).", "r²SCAN+U single point with band energies, 3 runs (30 atoms, spin-polarised): from 35 s (24 k-points, bands at 10 k-points) to 4.7 min (120 k-points, bands at 110 k-points) on 16 vCPUs, summing to 6.5 min.", "r²SCAN+U+SOC single point with band energies (30 atoms, 24 k-points, bands at 10 k-points): 4.8 min on 16 vCPUs (Intel Xeon).", "Together these used 7.4 vCPU-hours."]}}